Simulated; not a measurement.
{"formula": "LiDyP4O12", "space_group": "C2/c", "property": "refractive index and optical absorption", "method": {"name": "r²SCAN by independent particles, moved to HSE06's gap, without excitons, local fields, phonons or spin–orbit coupling", "program": "our DFT code"}, "notes": ["The 4f electrons of Dy are held in the core, so every transition from or to them is missing, and the real crystal can absorb light below these onsets.", "The onsets share the error of HSE06's gap. In our tests on 19 crystals other than halides to which it gave over 6 eV, HSE06 missed the measured gap, mostly an edge of absorption, by 0.65 eV on average, and was usually too narrow.", "The remaining notes are on the crystal's structure and ground state.", "Dy is calculated as trivalent, with its 4f electrons held in the core, so their moment and levels are left out. Its PAW file is pslibrary's, regenerated with an added f projector that was set by agreement with VASP.", "The gap in r²SCAN is usually too narrow, but the 4f levels that are left out, above all Pr's and Tb's, can really lie inside a wide gap, and make the real one narrower still."], "structure": {"cell": {"a": 16.247, "b": 7.015, "c": 9.567, "beta": 126.1}, "sites": [["Li", "4e", 0, 0.207, 0.25], ["Dy", "4e", 0, 0.7037, 0.25], ["P", "8f", 0.1372, 0.052, 0.1595], ["P", "8f", 0.1459, 0.3504, 0.597], ["O", "8f", 0.0647, 0.0028, 0.2025], ["O", "8f", 0.0698, 0.4167, 0.416], ["O", "8f", 0.1128, 0.2165, 0.0428], ["O", "8f", 0.128, 0.3842, 0.7303], ["O", "8f", 0.1563, 0.1257, 0.579], ["O", "8f", 0.2451, 0.0778, 0.3423]], "relaxed_in": "r²SCAN", "starting_structure": "a measured one from the Crystallography Open Database"}, "values": {"refractive_index_at_long_wavelengths": 1.61, "electronic_permittivity": 2.58, "refractive_index_at_589_nm": 1.62, "refractive_index_at_589_nm_by_polarisation": {"along b": 1.61, "perpendicular to the bc plane": 1.61, "along c": 1.64}, "birefringence_at_long_wavelengths": 0.028, "birefringence_at_589_nm": 0.029, "abbe_number": 82, "onset_of_direct_absorption_at_1_per_μm_eV": 8.63, "onset_above_band_gap_eV": 0.53, "onset_of_direct_absorption_at_10_per_μm_eV": 9.02, "direct_absorption_at_589_nm_per_μm": 0, "efficiency_of_an_ideal_solar_cell_0.5_μm_thick_by_direct_absorption_percent": 0.0}, "ground_state": {"method": "r²SCAN", "program": "our DFT code", "energy_above_hull_meV_per_atom": 0, "magnetic_order_without_4f_moments": "none"}, "notes_on_the_results": {"notes": ["Every transition is moved up by 1.19 eV, which makes the least direct gap 8.13 eV, as in HSE06. The band gap in HSE06 is 8.10 eV, and without phonons nothing is absorbed between the two.", "The transition across r²SCAN's least direct gap, at Γ, is forbidden or nearly so: its Kane energy 2|p|²/m is under 0.01 eV. The first transition at that point whose mean Kane energy is 1 eV or more lies 0.48 eV higher.", "Direct absorption that is under 1 per μm, but can still matter in a thick piece, begins at the least direct gap of 8.13 eV.", "Some polarisation reaches 1 per μm at 8.59 eV, and at 8.67 eV all of them do, a spread of 0.08 eV. The first polarisation lies along b and the last perpendicular to the bc plane, 90° apart.", "Up to 15 eV, the mean ε₂, smoothed, has a peak of 3.7 at 12.1 eV."], "on_the_method": {"known_error": "We have no test with 4f electrons held in the core, and in our tests on 54 other crystals with direct gaps over 1.2 eV, it missed the refractive index measured below the gap by 3% on average."}}, "run_times": {"this_property": ["Our DFT code, HSE06 single point with band energies (36 atoms, 16 k-points, bands at 4 k-points): 4.0 min on 16 vCPUs (AMD EPYC).", "Our DFT code, r²SCAN single point with independent-particle optics, 2 runs (36 atoms, 45 k-points): 19 s (1 k-point for the optics, 85 empty bands) and 4.6 min (122 empty bands) on 16 vCPUs (AMD EPYC).", "Together these used 2.4 vCPU-hours."]}}